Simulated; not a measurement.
{"formula": "MnPO4", "space_group": "C2/c", "property": "Bader charges", "method": {"name": "r²SCAN+U (U = 1.7 eV on Mn), with Bader's analysis of the density", "program": "our DFT code", "known_error": "In our tests on over 100 crystals, our DFT code's and VASP's mean charges of an element differed by 0.01 e in the median, and by about 0.3 e at most, in perchlorates, where our DFT code's match a calculation with all the electrons."}, "notes": ["Sites are numbered by element in the order of the structure's list, and are given only where an element's atoms differ by 0.05 e or more.", "A Bader charge is not an oxidation state: in a salt it's usually smaller, and in an alloy it also counts how the atoms share the space.", "Our own script averages the atoms' charges, and gives any maximum of the density on a bond between two like atoms of a non-metal or metalloid to those atoms.", "The remaining notes are on the crystal's structure and ground state.", "In our tests on oxides, the gap in r²SCAN with a U missed measured ones by 0.5 eV on average, and was about as often too wide as too narrow.", "r²SCAN+U can choose the wrong magnetic order, or give one to a crystal that really has none."], "values": {"mean_charges_e": {"Mn": 1.93, "P": 3.88, "O": -1.45}, "charges_of_unlike_sites_e": {"O1": -1.48, "O2": -1.41, "O3": -1.43, "O4": -1.48, "O5": -1.45, "O6": -1.48}, "mean_basin_volumes_Å3": {"Mn": 8.3, "P": 2.8, "O": 14.3}}, "structure": {"cell": {"a": 11.783, "b": 11.862, "c": 6.796, "beta": 118.4}, "sites": [["Mn", "4e", 0, 0.2248, 0.25], ["Mn", "8f", 0.2208, 0.3416, 0.1339], ["P", "4e", 0, 0.7973, 0.25], ["P", "8f", 0.2314, 0.3868, 0.6144], ["O", "8f", 0.0462, 0.2779, 0.9617], ["O", "8f", 0.1048, 0.1245, 0.7551], ["O", "8f", 0.1294, 0.1103, 0.3471], ["O", "8f", 0.1448, 0.3316, 0.3825], ["O", "8f", 0.1789, 0.4964, 0.1138], ["O", "8f", 0.2238, 0.3151, 0.7996]], "relaxed_in": "r²SCAN+U (U = 1.7 eV on Mn)", "starting_structure": "a calculated one from the Materials Project"}, "ground_state": {"method": "r²SCAN+U", "program": "our DFT code", "energy_above_hull_meV_per_atom": 37, "magnetic_order": "antiferromagnetic"}, "notes_on_the_results": {"notes": ["The remaining notes are on the crystal's structure and ground state.", "The crystal lies 37 meV per atom above another structure of this formula, one built by analogy with a form of MnAsO₄, in space group P2_1/c."]}, "run_times": {"this_property": ["Our DFT code, r²SCAN+U single point with Bader charges (72 atoms, 48 k-points, spin-polarised): 3.4 min on 16 vCPUs (Intel Xeon)."]}}